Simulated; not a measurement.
{"formula": "LaSe3", "space_group": "Cmcm", "property": "one free layer's structure and bands, and the energy to peel it off the crystal", "method": {"name": "r²SCAN+rVV10", "program": "dft", "known_error": "In our tests its exfoliation energies lay within the wide scatter of measurements for three crystals and 35% under the one measurement for a fourth, and of gapless layers only graphene has been compared, whose work function it put 0.3 eV too low."}, "notes": ["The layer's values leave out spin–orbit coupling.", "The shortest contact between the crystal's layers is Se–Se.", "The layer was relaxed with about 14 Å of vacuum between its images, keeping its symmetry, and wasn't tested for distortions or unstable vibrations. Its cell is converged to about 0.3% by its stress, with any steps made between relaxations in fixed cells.", "The space group and the ground state are the bulk crystal's, as are the sizes of the errors in the later notes, though their warnings about the method hold for the layer too."], "caution": "The crystal's structure or ground state is in some doubt; see the notes after the results.", "structure": {"free_layer": {"layer_group_in_its_standard_setting": "p4/nmm", "cell": {"a": 4.023, "b": 4.023, "gamma": 90.0}, "columns": ["element", "x", "y", "height_Å"], "atoms": [["La", 0.5, 0.5, -2.042], ["La", 0.0, 0.0, 2.042], ["Se", 0.0, 0.5, -4.531], ["Se", 0.5, 0.0, -4.531], ["Se", 0.0, 0.0, -1.145], ["Se", 0.5, 0.5, 1.145], ["Se", 0.0, 0.5, 4.531], ["Se", 0.5, 0.0, 4.531]], "relaxed_in": "r²SCAN+rVV10"}, "bulk_crystal": {"cell": {"a": 4.017, "b": 25.146, "c": 4.028}, "sites": [["La", "4c", 0, 0.1688, 0.25], ["Se", "4c", 0, 0.2954, 0.25], ["Se", "4c", 0, 0.5699, 0.25], ["Se", "4c", 0, 0.9302, 0.25]], "relaxed_in": "r²SCAN+rVV10", "starting_structure": "a calculated one from the Alexandria database"}}, "values": {"exfoliation_energy_meV_per_Å2": 21.7, "exfoliation_energy_meV_per_atom": 44, "layer_band_gap_eV": 0.0, "layer_states_at_fermi_level_per_eV_per_atom": 0.18, "layer_work_function_eV": 5.97, "layer_magnetic_order": "none", "layer_thickness_between_outermost_nuclei_Å": 9.06, "layer_strain_when_freed_percent": {"least": -0.1, "greatest": 0.1}, "layer_spacing_in_the_crystal_Å": 12.57, "shortest_contact_between_layers_Å": 4.05}, "ground_state": {"method": "r²SCAN+rVV10", "program": "dft", "energy_above_hull_meV_per_atom": 85, "magnetic_order": "none"}, "notes_on_the_results": {"notes": ["The remaining notes are on the crystal's structure and ground state.", "Learned potentials relaxed some other structures of this formula and put them higher, and DFT didn't calculate them, so one may still be lower."]}, "run_times": {"this_property": ["r²SCAN+rVV10 single point, 5 runs (8 atoms): from 16 s (196 k-points, spin-polarised, cell with vacuum) to 37 s (1,176 k-points) on 16 vCPUs (AMD EPYC), summing to 2.0 min.", "r²SCAN+rVV10 single point, 2 runs (8 atoms, 196 k-points, cell with vacuum): 19 to 25 s each on 4 vCPUs (AMD EPYC).", "r²SCAN+rVV10 relaxation in a fixed cell, 2 runs (8 atoms, 196 k-points, cell with vacuum): 10 s (4 steps) and 11 s (5 steps) on 16 vCPUs (AMD EPYC).", "r²SCAN+rVV10 single point with band energies (8 atoms, 196 k-points, bands at 70 k-points, cell with vacuum): 12 s on 16 vCPUs (AMD EPYC).", "Together these used 43 vCPU-minutes."]}}